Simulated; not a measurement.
{"formula": "Ca2Al2O5", "space_group": "Fmmm", "property": "point defect", "of": {"defect": "interstitial Ca"}, "method": {"name": "HSE06 supercell at one k-point, with the atoms held where r²SCAN left them after a search in PBEsol, and corrected for its size", "program": "VASP 6.6.1, with our DFT code for the band gap and the permittivities, and pydefect 0.10.1 for the correction"}, "notes": ["Charges from +2 to 0 were calculated, in a supercell of 90 atoms whose images lie 11.0 Å apart. There, at one mean-value k-point, away from Γ, VASP relaxed seven defect structures with PBEsol, and then, with r²SCAN, the best at each charge that the defect held. A relaxation stops, often at its first step in the second functional, once it is predicted to gain under 4 meV more in the first or 8 meV in the second, and that gain is counted. One that runs out of steps may have up to 50 meV left. The size correction (after Kumagai and Oba) uses a static permittivity of 9.8 to 11.7 by axis.", "Only its likeliest places were calculated, so a lower one may have been missed. Only the nearest neighbours are listed, so longer bonds may be left out.", "The remaining notes are on the crystal's structure and ground state.", "The crystal lies 28 meV per atom above another structure of this formula, a measured one (COD 9002389) in space group Ima2.", "The gap in r²SCAN is typically 20 to 30% too narrow, by our tests."], "caution": "Some of these results are doubtful; see the notes after them.", "values": {"host_band_gap_eV": 5.16, "stable_charges": null, "transition_levels": [{"charges": "+2/0", "above_valence_band_eV": null, "below_conduction_band_eV": null}]}, "structure": {"cell": {"a": 7.439, "b": 7.616, "c": 14.447}, "sites": [["Ca", "16m", 0, 0.227, 0.1437], ["Al", "8d", 0.25, 0, 0.25], ["Al", "8g", 0.3232, 0, 0], ["O", "8f", 0.25, 0.25, 0.25], ["O", "8h", 0, 0.3356, 0], ["O", "8i", 0, 0, 0.2619], ["O", "16n", 0.2185, 0, 0.1082]], "relaxed_in": "r²SCAN", "starting_structure": "a calculated one from the Alexandria database"}, "ground_state": {"method": "r²SCAN", "program": "our DFT code", "energy_above_hull_meV_per_atom": 28, "magnetic_order": "none"}, "notes_on_the_results": {"notes": ["VASP then ran HSE06 on two of the defect's structures and on the perfect cell, with the atoms held. Those are the states that were stable in r²SCAN or might become so, and the hybrid hasn't tested any other charge. The valence-band top is the perfect cell's highest level, moved by r²SCAN's step from its k-point to the true top, and the gap of 5.2 eV is HSE06's by our DFT code.", "As the Fermi level rises through the gap, the defect's charge seems to go from +2 to 0. (+2/0) isn't settled: at a charge of +1, the search for a trapped electron found only one that has at most a quarter of its orbital on any one atom, and whose depth this method can't give. Whatever that state's energy, the charges +2 and 0 cross 4.55 eV above the valence-band top and 0.61 eV below the conduction-band bottom. The charge of 0 may not be stable at all, since the state at a charge of +1 may lie lower. No negative state was found to be stable in the gap.", "Counting from the valence-band top, the study from r²SCAN's energies, in the same gap, has (+2/0) unsettled at 4.54 eV.", "At a charge of +2, it has 6 O at 2.24 to 2.42 Å and 2 Al at 2.68 Å. At a charge of 0, it has 6 O at 2.26 to 2.45 Å and 2 Al at 2.59 to 2.72 Å.", "No run was made at a negative charge, since the search stops where PBEsol shows no level of the defect's own for more electrons, so such a state isn't ruled out.", "HSE06 often makes so wide a gap too narrow, by a few tenths of an eV or, in the widest, by over 2 eV, so levels may lie further from one edge or both than is given, and one just inside the true gap may be missed."], "on_the_method": {"known_error": "This sort of defect wasn't checked systematically, but donors' levels deeper than 0.1 eV were 0.3 eV from measured ones on average, and anion vacancies' 0.5 eV."}}, "run_times": {"this_property": ["Our DFT code, r²SCAN single point (18 atoms, 45 k-points): 8 s on 4 vCPUs (AMD EPYC).", "Our DFT code, HSE06 single point (18 atoms, 32 k-points): 25 s on 16 vCPUs (AMD EPYC).", "Our DFT code, r²SCAN single point with band energies (18 atoms, 96 k-points, bands at 4 k-points): 15 s on 4 vCPUs (AMD EPYC).", "Our DFT code, r²SCAN DFPT Γ-point phonons, permittivity and Born charges with their ground state (18 atoms, 45 k-points, further k-points of its own for the field's response): 24 s on 16 vCPUs (AMD EPYC).", "pydefect, finite-size charge corrections, 13 runs: 2 to 4 s each on 4 vCPUs (AMD EPYC), summing to 32 s.", "Its runs, timed or not, include those on the perfect crystal, and the semilocal search for the defect's structures."]}}